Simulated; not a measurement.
{"film": "amorphous In–Ga–Zn oxide (In:Ga:Zn = 1:3:6)", "defect": "an oxygen vacancy", "method": "Plane-wave PAW DFT in VASP 6.6.1, with the potentials In_d, Ga_d_GW, Zn, O and H, at 450 eV, in a periodic amorphous cell of about 72 metal atoms, made self-consistent at the one k-point (¼, ¼, ¼). Each run begins with a rough one in PBEsol, which in a charged cell gives a BRMIX warning, as it starts from neutral atoms. Every run is a single point at a structure that r²SCAN relaxed in our DFT code, in a cell that a learned potential had quenched. A defect's structure is a minimum from a search about one site. It needn't be the lowest there, nor its charge the stable one. The cell has one defect for about 100 O, and a uniform background cancels any charge. Its O are matched to the perfect film's by the least movement, which also names any vacant site, and a distance from the defect is from the nearest of that site and its H. The O K edge is the absorption of X-rays by one O's 1s electron, in the dipole approximation, as the mean of three polarisations. The cell is made self-consistent, without spin, with a whole 1s electron or half of one taken from that O and from the cell, in the meta-GGA r²SCAN or LAK. With that density held, the empty levels are found at four special k-points. A line's energy is its level, plus the cost in total energy of the whole hole in the same functional, plus one constant for each method, which puts crystalline ZnO's highest peak at 537.6 eV, the median of seven published spectra, which span 1.1 eV. Lines are Gaussians, 1 eV wide at half height, and there are no vibrations or excitations of a second electron. Everything is for 528 to 548 eV. The edge is where the cross-section first reaches 0.25 Mb, the mean energy is weighted by it, and a peak is a maximum that stands out by 3% of the highest. An initial-state shift is the depth of r²SCAN's 1s level with no hole, less the mean in the perfect cell. For that, the levels of the half of the atoms that lie furthest from the defect are aligned with the perfect cell's. The O is the hydroxyl's, or at a vacancy the one within 4 Å whose level the vacancy changes most, up or down. It's compared with the O at the same site of the perfect film. A film's spectrum would be the mean over all its O. In, Ga and Zn count as bonded to O within 2.65, 2.35 and 2.5 Å, and to H within 2.45, 2.2 and 2.25, and H to O within 1.3.", "film's_making": "The film is modelled by 8 cubic, periodic and stoichiometric cells of 154 atoms, with no surface and no hydrogen of their own. A learned potential cooled each from a melt, at 10 K/ps from 1,900 to 700 K, at no pressure. r²SCAN relaxed the cells to zero pressure, though a cube keeps a shear stress of about 1 GPa, and aged them: it put a vacancy (neutral, and +2) or a proton at each O, or a hydride beside each metal atom, relaxed, undid that and relaxed again, and kept any form that was over 0.04 eV lower with no O–O or metal–metal bond. A wider search can still find lower ones. A sputtered or ALD film isn't made so, and its structure may differ.", "known_errors": "At three sites in r²SCAN with a whole hole, a 3×3×3 mesh in place of the four k-points changed the cross-section by 1% on average, and moved the edge and peaks by at most 0.1 eV, though a faint peak can come or go. No larger cell was tried, and no second code has repeated a spectrum.", "lab_check": "Six measured peaks of crystalline β-Ga₂O₃, In₂O₃ and Mg(OH)₂ were compared with our nearest ones. On the scale that we had fixed beforehand, from the highest peaks of ZnO and MgO, r²SCAN's with a whole hole were 1.0 eV off on average, or 30% of the peaks' spacing, which misses our bar of 15%. That matched different peaks of MgO, so after seeing the spectra we set the scale here on ZnO alone. On it the miss is 0.5 eV (15%) with a whole hole in either functional, which is no fresh test. Half a hole does as well on the oxides, but gives no separate first peak in the hydroxide. The heights weren't checked, and we found no measured spectrum of a film like these or of a defect.", "series": "O K edges: oxygen vacancies in amorphous In–Ga–Zn oxide (In:Ga:Zn = 1:3:6)", "cell": {"name": "cell 3, site 127", "atoms_with_no_defect": "In7 Ga21 Zn42 O84", "side_Å": 12.53, "film's_density_g/cm³": 5.44}, "charge": "0", "metals_about_the_vacant_site_in_the_perfect_film": "InZn2", "atoms_within_4_Å_of_the_defect_or_described_below,_by_their_numbers_in_this_cell,_xyz_in_Å": "the vacant site: 0.00 0.00 0.00; Zn 65: 0.64 1.20 -0.92; Zn 53: -1.43 0.67 0.75; In 2: 1.51 -0.62 1.00; O 90: -2.70 0.67 -0.70; O 136: 1.83 -2.10 -0.76; O 82: -1.83 -0.51 2.26; Zn 61: 1.04 -1.29 -2.45; Zn 48: -2.29 -1.08 -1.60; O 139: 0.74 1.21 2.69; O 93: 2.01 0.49 -2.32; O 151: 1.14 2.90 0.09; O 87: -0.50 2.26 -2.16; O 150: 0.18 -2.70 1.71; Zn 28: -1.62 -2.34 1.48; O 146: -0.79 -1.73 -2.63; Ga 20: 0.27 2.76 1.73; O 72: -1.55 2.48 1.56; O 96: 3.29 0.41 0.28; O 128: -2.40 -2.65 -0.40; Zn 43: 0.78 -3.53 -0.01; Zn 50: -0.58 0.14 3.70; O 81: 2.62 -1.35 2.61", "O": "atom 151", "is": "the most changed O within 4 Å", "neighbours_(and_how_many_O_each_metal_has)": "Ga at 1.85 Å (4 O), Zn at 2.01 Å (4 O), Zn at 2.04 Å (3 O), Zn at 2.29 Å (4 O)", "from_the_defect_Å": 3.11, "in_the_perfect_film": "Ga at 1.83 Å (4 O), Zn at 1.95 Å (4 O), Zn at 1.95 Å (4 O)", "moved_from_there_Å": 0.16, "initial-state_shift_in_r²SCAN_eV": 0.02, "of_which_the_change_from_the_perfect_film_eV": 0.37, "absorption_in_the_perfect_film": {"cross-section_in_Mb_at_every_0.5_eV_from_528_eV": {"r²SCAN, whole hole": "0.00 0.00 0.00 0.00 0.00 0.00 0.02 0.07 0.16 0.34 0.59 0.84 0.96 0.99 0.95 0.98 1.05 1.01 0.88 0.75 0.73 0.68 0.59 0.51 0.42 0.38 0.38 0.37 0.36 0.39 0.39 0.40 0.45 0.48 0.44 0.40 0.38 0.38 0.39 0.38 0.35", "r²SCAN, half a hole": "0.00 0.00 0.00 0.00 0.01 0.02 0.05 0.11 0.20 0.33 0.50 0.66 0.80 0.85 0.86 1.00 1.18 1.30 1.17 1.01 0.97 0.89 0.79 0.66 0.56 0.53 0.49 0.45 0.47 0.47 0.48 0.53 0.58 0.54 0.50 0.46 0.44 0.43 0.43 0.40 0.41", "LAK, whole hole": "0.00 0.00 0.00 0.00 0.00 0.01 0.03 0.08 0.19 0.39 0.65 0.86 0.93 0.92 0.90 0.98 1.05 0.99 0.85 0.72 0.68 0.60 0.54 0.48 0.41 0.37 0.38 0.36 0.35 0.38 0.38 0.39 0.45 0.47 0.42 0.38 0.37 0.37 0.37 0.35 0.34"}, "peaks_in_eV_(and_Mb)": {"r²SCAN, whole hole": "534.4 (0.99), 536.1 (1.06), 544.4 (0.48)", "r²SCAN, half a hole": "536.5 (1.30), 544.0 (0.58)", "LAK, whole hole": "536.0 (1.05), 544.4 (0.47)"}, "edge_eV": {"r²SCAN, whole hole": 532.28, "r²SCAN, half a hole": 532.23, "LAK, whole hole": 532.16}, "mean_energy_eV": {"r²SCAN, whole hole": 538.68, "r²SCAN, half a hole": 539.0, "LAK, whole hole": 538.6}}, "absorption_with_the_defect": {"cross-section_in_Mb_at_every_0.5_eV_from_528_eV": {"r²SCAN, whole hole": "0.00 0.00 0.00 0.00 0.00 0.01 0.03 0.10 0.24 0.39 0.59 0.87 1.03 1.08 1.01 0.94 0.99 1.00 0.90 0.75 0.65 0.59 0.53 0.48 0.42 0.38 0.39 0.40 0.37 0.40 0.45 0.50 0.53 0.52 0.47 0.41 0.37 0.34 0.34 0.33 0.31", "r²SCAN, half a hole": "0.00 0.00 0.00 0.00 0.01 0.03 0.08 0.17 0.27 0.37 0.58 0.77 0.90 0.98 0.97 1.03 1.18 1.26 1.19 1.01 0.88 0.79 0.71 0.62 0.53 0.50 0.49 0.44 0.45 0.52 0.58 0.62 0.66 0.63 0.55 0.47 0.42 0.40 0.39 0.36 0.36", "LAK, whole hole": "0.00 0.00 0.00 0.00 0.00 0.01 0.04 0.12 0.27 0.44 0.69 0.91 0.98 0.99 0.92 0.90 0.98 0.98 0.88 0.72 0.60 0.53 0.47 0.44 0.40 0.37 0.38 0.39 0.36 0.39 0.45 0.49 0.52 0.50 0.46 0.42 0.37 0.34 0.32 0.31 0.29"}, "peaks_in_eV_(and_Mb)": {"r²SCAN, whole hole": "534.5 (1.08), 536.2 (1.01), 544.1 (0.54)", "r²SCAN, half a hole": "536.5 (1.26), 544.0 (0.66)", "LAK, whole hole": "534.4 (1.00), 536.2 (1.00), 544.1 (0.52)"}, "edge_eV": {"r²SCAN, whole hole": 532.02, "r²SCAN, half a hole": 531.91, "LAK, whole hole": 531.93}, "mean_energy_eV": {"r²SCAN, whole hole": 538.6, "r²SCAN, half a hole": 538.83, "LAK, whole hole": 538.53}}, "change_from_the_perfect_film_eV": {"edge": {"r²SCAN, whole hole": -0.26, "r²SCAN, half a hole": -0.32, "LAK, whole hole": -0.23}, "mean energy": {"r²SCAN, whole hole": -0.08, "r²SCAN, half a hole": -0.16, "LAK, whole hole": -0.06}}, "run_times": ["r²SCAN ground state, with core levels and field gradients, in VASP, 2 runs (153 to 154 atoms): 355 to 504 s each on 16 vCPUs (AMD EPYC).", "r²SCAN single point with a core hole, and its absorption at that density, in VASP, 2 runs (153 to 154 atoms): 1,197 to 1,703 s each on 16 vCPUs (AMD EPYC).", "r²SCAN single point with half a core hole, and its absorption at that density, in VASP, 2 runs (153 to 154 atoms): 1,202 to 2,381 s each on 16 vCPUs (AMD EPYC).", "LAK single point with a core hole, and its absorption at that density, in VASP, 2 runs (153 to 154 atoms): 2,336 to 2,349 s each on 16 vCPUs (AMD EPYC).", "LAK ground state, with core levels and field gradients, in VASP, 2 runs (153 to 154 atoms): 609 to 636 s each on 16 vCPUs (AMD EPYC, Intel Xeon)."]}